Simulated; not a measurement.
{"property": "capture of carriers at a defect's level", "host": "wurtzite GaN", "formula": "GaN", "space_group": "P6_3mc", "defect": "Tc on a site of Ga", "symbol": "Tc_Ga", "level": "(+1/0)", "series": ["Capture at the levels of Tc_Ga in wurtzite GaN", "Capture at the (+1/0) level of Tc_Ga in wurtzite GaN, alone and with a neighbouring defect", "Capture at the (+1/0) level of defects on a site of Ga in wurtzite GaN", "Capture at the (+1/0) level of Tc on a cation's site, in several hosts"], "method": "Every value is calculated by DFT, and not measured, in our plane-wave PAW DFT code. Each is under its method's name: the screened hybrid HSE06; DD-r²SCAN, which is r²SCAN with a share of 1/ε∞ = 0.184 of unscreened exact exchange; the middle-range hybrid HISS; or plain r²SCAN, whose gap is too narrow. The cell has 156 sites, on r²SCAN's lattice, with one mean-value k-point and smooth cutoffs centred on 480 eV (HSE06 and HISS) and 510 eV (DD-r²SCAN and r²SCAN). Each charge's start came from a search of many sites, shapes and spins in r²SCAN and HSE06. HSE06 relaxed those starts. To find two states that a downhill path joins, one charge's structure is then given the other charge and relaxed. Each method relaxed both states at those spins, and followed each along the line through the minima, with closed shells kept unpolarised. Lower electronic states were searched for at both minima's structures, and not at the other points. The points take a looser SCF tolerance than the default, which moved a test's energy by under 0.2 meV. Where the carrier leaves its orbital on the defect, the difference of the two curves is extended as a straight line. Levels have Kumagai and Oba's correction (Phys. Rev. B 89, 195205), and count from that method's own band edges. The ions beyond the cell are added, as a second vibration that a point charge displaces, to the relaxation energies, Huang–Rhys factors, light, barriers and cross-sections. Cross-sections follow Alkauskas, Yan and Van de Walle (Phys. Rev. B 90, 075202), on each method's anharmonic curves. All take HSE06's electron–phonon coupling with the bands within 26 meV of the edge, uncorrected for the cell's charge, and a point charge's Sommerfeld factor at HSE06's harmonic mean mass. That analysis is by our own code. There is no spin–orbit coupling, dispersion term, vibrational entropy or narrowing of the gap by vibrations.", "lab_check": {"result": "This kind missed most of the marks that were set before it was compared with measurements. Only its levels passed. The figures are HSE06's, mostly for Si, Ge and GaN, and no gate oxide or silicon nitride was checked.", "levels": "Passed in HSE06 and DD-r²SCAN, and missed in the other two. 55 of 57 were found, and missed by 0.13 eV on average (10% of the gap), and by up to 0.67. DD-r²SCAN's missed by 0.13, HISS's by 0.18 and r²SCAN's by 0.28. Differences within a host missed by 0.14 eV, which is 90% of their mean size, though those over 0.2 eV had the right sign in 93% of pairs. The only three in oxides (Ga₂O₃ and ZnO) were all about 0.4 eV too shallow (34 to 71% of their depth). HSE06's gaps of GaN and AlN are 8% too narrow, and the other hybrids' 5 to 16% too wide. Oxides' gaps may be further off.", "relaxation_energies": "Missed. 20 were too large by 0.17 eV on average (53% of the measured mean), as an offset and not a factor, and the other hybrids' were larger still. In GaN about 0.07 eV of that comes from how the measured ones are defined. Changes within a host were good to 28%, and those over 0.1 eV had the right sign in 96% of pairs. Ten phonon energies were 37% too low, largely as they leave out the ions beyond the cell.", "light": "Missed. All 16 energies were too low, by 0.45 eV on average (17%; DD-r²SCAN's missed by 12% and HISS's by 11%) and by up to 1.3 in ZnO, though changes over 0.2 eV within a host all had the right sign. Ten widths in GaN were within 11% on average, but their order was unreliable.", "cross_sections": "Missed badly. 30 of 44 got a value. The 16 that release under three times their relaxation energy were off by a median factor of 10, and by up to 10⁵. The other 14 were off by a median factor of about 6,000, and by up to 10¹⁰ or more, nearly all too low, as were all 7 at attractive centres.", "barriers": "Missed. The cross-sections' own had a value for only 11, which missed by 0.02 eV on average, or as much as their size. Of the 16 classical barriers on the curves, 8 were under 0.1 eV, and the rest were 0.12 to 2.3 eV. So a high barrier or a small cross-section here doesn't show that the real capture is slow."}, "known_error": "A random sample, of 69 levels of 25 defects, was repeated in HSE06 in a cell about twice as large, at one k-point. In gaps over 2 eV the levels moved by 0.3% of the gap on average, the relaxation energies by 1.5% of their mean and the barriers by 5% of theirs. In narrower gaps those were 1.3%, 7% and 27%, the last mostly in a few cases. Cross-sections typically moved under twofold, but at worst by over 10⁵ (in Ge). By the later, fuller set of those repeats, about one in nine distances between the minima, and one in seven Huang–Rhys factors, moved by 10% or more. Searching 26 crossings in all coordinates changed their barriers by about 20% of their mean, and lowered 5 by over 0.1 eV. In a small cell, VASP's HSE06 repeated 172 sums of the two relaxation energies to 0.3% of their mean in the wider gaps, and to 0.5% in the narrower. In one more it ended in another electronic state, and was 55% higher. A barrier that rests on an extended curve is rough. Searching 47 defects again, with three times the random moves, found a state that was over 0.1 eV lower at 5 of their 154 stable charges (3%), all in oxides.", "definitions": "Q is the mass-weighted distance along the straight line from the higher charge's minimum (x = 0) to the lower's (x = 1). A charge's relaxation energy is its energy at the other's structure above its own minimum. Its phonon energy is from the cell's curvature along Q about that minimum, and its Huang–Rhys factor counts the phonons in its relaxation. A barrier on the curves is the least classical energy at which the two states meet, with the carrier at its band's edge. Tunnelling or a crossing off the line can make a real activation energy far lower, and a repulsive centre's field adds to it. Marcus's is (released − λ)²/4λ, for the mean relaxation energy λ, where the two are within twofold. A capture is inverted if it releases more than the final charge's relaxation energy. Light's energies are vertical ones, between the level and that band's edge. They're given where they lie in the gap and both charges keep the carrier on the defect, and don't show that it glows. A width is at half height, for a Gaussian. It takes one vibration along the line for all those in the cell, and so is narrower than they would give wherever soft and stiff ones both take part. A cross-section is for direct capture by many phonons alone, into one final structure, and is the coefficient over √(3kT/m), with the density-of-states mass. It leaves out capture through excited or hydrogen-like states, other vibrations, Auger capture and light, so a real one can be far larger. The carrier is taken to be in its band, though many oxides trap holes by themselves. A host's atom between the sites, with an empty site beside it, has sometimes just swung aside by about 1 Å, with its bonds whole. A small v is a vacancy.", "band_gap_eV": {"HSE06": 3.21, "DD-r²SCAN": 3.69, "HISS": 4.06, "r²SCAN": 2.36}, "level_above_valence_band_eV": {"HSE06": 2.37, "DD-r²SCAN": 2.63, "HISS": 2.59, "r²SCAN": 1.97}, "distance_between_the_minima_u½Å": {"HSE06": 1.03, "DD-r²SCAN": 1.04, "HISS": 1.04, "r²SCAN": 1.04}, "longest_move_of_an_atom_Å": {"HSE06": 0.07, "DD-r²SCAN": 0.07, "HISS": 0.07, "r²SCAN": 0.07}, "part_of_each_relaxation_energy_from_ions_beyond_the_cell_eV": 0.14, "states": [{"charge": 1, "net_spin_μB": 1, "structure_in_HSE06": "One Tc lies on a 4-fold site of Ga, with 4 N at 1.92 to 2.01 Å.", "relaxation_energy_eV": {"HSE06": 0.5, "DD-r²SCAN": 0.51, "HISS": 0.57, "r²SCAN": 0.45}, "phonon_energy_meV": {"HSE06": 54, "DD-r²SCAN": 54, "HISS": 58, "r²SCAN": 49}, "Huang_Rhys_factor": {"HSE06": 8.2, "DD-r²SCAN": 8.4, "HISS": 8.9, "r²SCAN": 7.8}}, {"charge": 0, "net_spin_μB": 0, "structure_in_HSE06": "One Tc lies on a 4-fold site of Ga, with 4 N at 2.00 to 2.08 Å.", "relaxation_energy_eV": {"HSE06": 0.49, "DD-r²SCAN": 0.5, "HISS": 0.56, "r²SCAN": 0.43}, "phonon_energy_meV": {"HSE06": 52, "DD-r²SCAN": 52, "HISS": 57, "r²SCAN": 48}, "Huang_Rhys_factor": {"HSE06": 8.2, "DD-r²SCAN": 8.4, "HISS": 9.0, "r²SCAN": 7.6}}], "electron_capture": {"reaction": "Tc_Ga(+1) + e⁻ → Tc_Ga(0)", "centre": "attractive", "energy_released_eV": {"HSE06": 0.85, "DD-r²SCAN": 1.06, "HISS": 1.47, "r²SCAN": 0.4}, "barrier_on_the_curves_eV": {"HSE06": 0.07, "r²SCAN": 0.0}, "Marcus's_barrier_eV": {"HSE06": 0.06, "DD-r²SCAN": 0.15, "HISS": 0.36, "r²SCAN": 0.0}, "emitted_light_eV": {"HSE06": 0.36, "DD-r²SCAN": 0.56, "HISS": 0.91}, "its_width_at_0_K_eV": {"DD-r²SCAN": 0.42, "HISS": 0.45}, "absorbed_light_that_frees_the_carrier_eV": {"HSE06": 1.35, "DD-r²SCAN": 1.58, "HISS": 2.04, "r²SCAN": 0.85}, "doubts_on_the_cross_section": "The coupling is that of one of several orbitals of nearly the same energy, so the carrier's own may differ. With the coupling at Tc_Ga(+1) instead, HSE06 gives 1.3e-15 cm². An attractive centre often captures much faster through its hydrogen-like states.", "direct_multiphonon_cross_section_at_300_K_cm²": {"HSE06": 2.2e-17, "DD-r²SCAN": 3.9e-18, "HISS": 1.1e-19, "r²SCAN": 7.5e-17}, "its_range_among_the_hybrids_in_decades": 2.3, "in_HSE06": {"coupling_eV_per_u½Å": 0.0026, "coupling_taken_at": "Tc_Ga(0)", "Sommerfeld_factor_at_300_K": 7.4, "coefficient_at_300_K_cm³_per_s": 5.6e-10, "cross_section_cm²": {"150 K": 3.6e-17, "450 K": 1.8e-17}, "its_activation_energy_near_300_K_eV": -0.01}}, "hole_capture": {"reaction": "Tc_Ga(0) + h⁺ → Tc_Ga(+1)", "centre": "neutral", "energy_released_eV": {"HSE06": 2.37, "DD-r²SCAN": 2.63, "HISS": 2.59, "r²SCAN": 1.97}, "barrier_rests_on_an_extended_curve_in": "HSE06, DD-r²SCAN, HISS and r²SCAN", "Marcus's_barrier_eV": {"HSE06": 1.77, "DD-r²SCAN": 2.22, "HISS": 1.8, "r²SCAN": 1.32}, "emitted_light_eV": {"HSE06": 1.87, "DD-r²SCAN": 2.11, "HISS": 2.02, "r²SCAN": 1.52}, "its_width_at_0_K_eV": {"HSE06": 0.42, "DD-r²SCAN": 0.42, "HISS": 0.45, "r²SCAN": 0.39}, "absorbed_light_that_frees_the_carrier_eV": {"HSE06": 2.86, "DD-r²SCAN": 3.13, "HISS": 3.15}, "doubts_on_the_cross_section": "In HSE06 the capture releases over three times its relaxation energy, where one vibration gives far too little, and other routes usually take over.", "direct_multiphonon_cross_section_at_300_K_cm²": {"HSE06": "under 1e-24", "DD-r²SCAN": "under 1e-24", "HISS": "under 1e-24", "r²SCAN": "under 1e-24"}, "in_HSE06": {"coupling_eV_per_u½Å": 0.0037, "coupling_taken_at": "Tc_Ga(+1)", "Sommerfeld_factor_at_300_K": 1.0}}, "agreement_between_methods": {"the_level_lies": {"in the gap's upper half": "HSE06, DD-r²SCAN, HISS and r²SCAN"}, "the_lower_barrier_on_the_curves_is": {"the electron's": "HSE06, DD-r²SCAN, HISS and r²SCAN"}, "the_electron's_capture_is": {"inverted": "HSE06, DD-r²SCAN and HISS", "not inverted": "r²SCAN"}, "the_hole's_capture_is": {"inverted": "HSE06, DD-r²SCAN, HISS and r²SCAN"}, "range_of_λ_among_the_hybrids_as_percent_of_its_mean": 14}, "atoms_in_HSE06": {"orbital_that_takes_the_carrier": "By Löwdin's projections at x = 0.5 and one k-point, which can make like atoms differ, it has 76% on Tc1 (mostly d), and 1% on the half of the atoms that is furthest from the defect.", "bonds_and_near_distances_that_change_most_Å_from_+1_to_0": ["N1–Tc1 1.918 → 1.998", "N4–Tc1 2.013 → 2.083", "Ga1–N1 2.012 → 1.948", "N2–Ga2 1.992 → 1.942", "Ga3–N3 1.991 → 1.943", "N2–Tc1 1.953 → 1.999"], "columns": "atom | place at x = 0, in Å from the defect's middle | move to x = 1, in Å | moments at x = 0 and 1, in μB | Bader charges likewise", "nearest_atoms": ["N1 | -1.60 0.92 -0.52 | -0.03 0.02 -0.03 | 0.04 0.00 | -1.53 -1.58", "N2 | 1.65 0.88 -0.54 | 0.05 0.05 -0.01 | 0.03 0.00 | -1.54 -1.58", "N3 | 0.05 -1.88 -0.54 | -0.02 -0.07 -0.01 | 0.02 0.00 | -1.54 -1.58", "N4 | 0.03 -0.02 2.01 | 0.00 0.00 0.06 | 0.03 0.00 | -1.55 -1.60", "Ga1 | -1.58 0.91 -2.53 | -0.01 0.00 0.03 | 0.01 0.00 | 1.69 1.68", "Ga2 | 1.64 2.76 0.12 | 0.01 -0.01 0.00 | 0.01 0.00 | 1.69 1.68", "Ga3 | -1.58 -2.81 0.12 | 0.01 0.00 0.00 | 0.01 0.00 | 1.69 1.68"]}, "curves_in_HSE06": {"columns": "x | Q in u½Å | the cell's energy in eV above its own minimum, of Tc_Ga(+1) | of Tc_Ga(0). Brackets mark a point that the curve leaves out, as one charge's electrons are changing their state there or before it, and a dash one that wasn't obtained.", "points": ["-2.59 | -2.66 | 2.608 | (4.333)", "-1.92 | -1.97 | 1.407 | 2.924", "-1.27 | -1.30 | 0.606 | 1.773", "-0.62 | -0.64 | 0.143 | 0.908", "0.00 | 0.00 | 0.000 | 0.346", "0.25 | 0.26 | 0.023 | 0.195", "0.50 | 0.51 | 0.090 | 0.086", "0.75 | 0.77 | 0.202 | 0.022", "1.00 | 1.03 | 0.358 | 0.000", "1.64 | 1.68 | (0.895) | 0.140", "2.32 | 2.38 | – | 0.599", "3.02 | 3.09 | – | 1.399", "3.75 | 3.85 | – | 2.598"]}, "host_crystal": {"primitive_cell_Å": ["3.1839 0.0000 0.0000", "-1.5920 2.7574 0.0000", "0.0000 0.0000 5.1846"], "supercell_matrix": [[3, -1, 1], [-2, -3, 2], [1, -2, -2]], "nearest_image_Å": 12.6, "means_over_directions_in_r²SCAN": {"optical_permittivity": 5.43, "static_permittivity": 9.95, "mean_longitudinal_optical_phonon_meV": 91}, "masses_of_one_band_and_valley_in_HSE06": {"electron": {"density_of_states": 0.2, "harmonic_mean": 0.2}, "hole": {"density_of_states": 1.4, "harmonic_mean": 0.51}}}, "run_times": ["HSE06 relaxation and search for lower electronic states in our DFT code, 3 runs (156 atoms): 40 to 80 s each on one H200.", "HSE06 in our DFT code: both charges' relaxations, the points of both curves, and the searches for lower electronic states (156 atoms): 363 s on one H200.", "HSE06 relaxation of the perfect supercell, and band edges in the primitive cell, in our DFT code (156 atoms): 19 s on one H200.", "HSE06 electron–phonon couplings with the band edges in our DFT code (156 atoms): 140 s on one H100.", "DD-r²SCAN in our DFT code: both charges' relaxations, the points of both curves, and the searches for lower electronic states (156 atoms): 406 s on one H200.", "DD-r²SCAN relaxation of the perfect supercell, and band edges in the primitive cell, in our DFT code (156 atoms): 17 s on one H200.", "HISS in our DFT code: both charges' relaxations, the points of both curves, and the searches for lower electronic states (156 atoms): 544 s on one H200.", "HISS relaxation of the perfect supercell, and band edges in the primitive cell, in our DFT code (156 atoms): 28 s on one H200.", "r²SCAN in our DFT code: both charges' relaxations, the points of both curves, and the searches for lower electronic states (156 atoms): 1,049 s on 32 vCPUs (AMD EPYC).", "r²SCAN relaxation of the perfect supercell, and band edges in the primitive cell, in our DFT code (156 atoms): 12 s on one H200."]}